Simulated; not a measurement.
{"formula": "BaYAuSe3", "space_group": "Cmcm", "property": "Seebeck coefficient against doping and temperature", "of": {"carriers": "electrons"}, "method": {"name": "Boltzmann equation at a constant relaxation time, on HSE06's bands with spin–orbit coupling, as our own script fitted them to its levels and r²SCAN's", "program": "The DFT code and BoltzTraP2 26.3.1", "known_error": "In our only tests with gaps over 1 eV in r²SCAN, on three oxides and TiCoSb, whose gaps reach 2.2 eV, it fell short of all 14 measured coefficients, typically by a third. Our checks add no k-points between the lines that a note describes, so a value can occasionally be off by several times what they show, above all where many bands cross near an edge, as in a supercell."}, "notes": ["Each mass is that of one parabolic band with as many electrons and the same conductivity or Seebeck coefficient.", "The values without an axis are for grains of all orientations side by side.", "While one sign of carrier conducts, the coefficient depends on how the relaxation time changes with energy, and not on its length. The second set of values has scattering in proportion to the density of states, which in doped crystals missed measurements by more, nearly always falling short, and sometimes had the wrong sign.", "The highest power factor is sought among the dopings of 10¹⁷ to 10²¹ per cm³ that give the coefficient the carriers' own sign, and leave the Fermi level within 0.5 eV of the gap.", "Doping only moves the Fermi level in the static crystal's bands, which is crude at 10²¹ per cm³. Phonon drag and polarons are left out, and whether the crystal can be so doped or so heated isn't calculated.", "The remaining notes are on the crystal's structure and ground state.", "The gap in r²SCAN+rVV10 is typically 20 to 30% too narrow, by our tests."], "values": {"net_doping_per_cm3": [1e+18, 1e+19, 1e+20, 1e+21], "seebeck_coefficient_microvolt_per_K": {"300 K": [-487, -292, -124, -34], "600 K": [-585, -387, -200, -63], "900 K": [-640, -442, -250, -89]}, "seebeck_coefficient_with_scattering_by_density_of_states_microvolt_per_K": {"300 K": [-439, -245, -86, -13], "600 K": [-530, -334, -152, -32], "900 K": [-584, -386, -197, -51]}, "seebeck_coefficient_by_axis_microvolt_per_K": {"a": {"300 K": [-488, -293, -125, -37], "600 K": [-588, -391, -204, -70], "900 K": [-646, -448, -255, -97]}, "b": {"300 K": [-503, -307, -135, -21], "600 K": [-595, -398, -206, -42], "900 K": [-639, -440, -244, -61]}, "c": {"300 K": [-470, -275, -106, -35], "600 K": [-562, -365, -180, -60], "900 K": [-620, -422, -232, -84]}}, "conductivity_over_relaxation_time_1e18_per_ohm_m_s": {"300 K": [0.036, 0.36, 3.5, 34], "600 K": [0.036, 0.36, 3.5, 33], "900 K": [0.035, 0.35, 3.5, 32]}, "conductivity_over_relaxation_time_by_axis_1e18_per_ohm_m_s": {"a": {"300 K": [0.067, 0.67, 6.7, 68], "600 K": [0.068, 0.68, 6.8, 68], "900 K": [0.068, 0.68, 6.8, 67]}, "b": {"300 K": [0.018, 0.18, 2.0, 20], "600 K": [0.02, 0.2, 2.1, 18], "900 K": [0.021, 0.21, 2.1, 17]}, "c": {"300 K": [0.022, 0.22, 1.9, 14], "600 K": [0.019, 0.19, 1.7, 13], "900 K": [0.017, 0.17, 1.6, 13]}}, "undoped_seebeck_coefficient_microvolt_per_K": {"900 K": -19}, "undoped_seebeck_coefficient_with_scattering_by_density_of_states_microvolt_per_K": {"900 K": 234}, "undoped_seebeck_coefficient_by_axis_microvolt_per_K": {"a": {"900 K": -154}, "b": {"900 K": -201}, "c": {"900 K": 441}}, "undoped_conductivity_over_relaxation_time_1e18_per_ohm_m_s": {"900 K": 4.1e-05}, "undoped_conductivity_over_relaxation_time_by_axis_1e18_per_ohm_m_s": {"a": {"900 K": 7.3e-05}, "b": {"900 K": 2.1e-05}, "c": {"900 K": 3e-05}}, "undoped_carriers_of_each_sign_per_cm3": {"900 K": 590000000000000.0}, "fermi_level_above_the_conduction_band_bottom_eV": {"300 K": [-0.08, -0.02, 0.07, 0.34], "600 K": [-0.22, -0.1, 0.04, 0.33], "900 K": [-0.38, -0.2, 0.0, 0.32]}, "conductivity_mass_in_electron_masses": {"300 K": [0.79, 0.79, 0.79, 0.83], "600 K": [0.79, 0.79, 0.79, 0.85], "900 K": [0.8, 0.81, 0.81, 0.88]}, "seebeck_mass_in_electron_masses": {"300 K": [0.95, 0.95, 1.0, 1.1], "600 K": [1.0, 1.0, 1.0, 1.1], "900 K": [1.0, 1.0, 1.0, 1.0]}, "highest_power_factor_over_relaxation_time_1e10_W_per_m_K2_s": {"300 K": 5.5, "600 K": 16, "900 K": 29}, "doping_at_that_power_factor_per_cm3": {"300 K": 2e+20, "600 K": 3e+20, "900 K": 4e+20}, "seebeck_coefficient_at_that_power_factor_microvolt_per_K": {"300 K": -101, "600 K": -128, "900 K": -138}, "gap_of_these_bands_eV": 1.87}, "structure": {"cell": {"a": 4.213, "b": 14.101, "c": 10.664}, "sites": [["Ba", "4c", 0, 0.2481, 0.25], ["Y", "4a", 0, 0, 0], ["Au", "4c", 0, 0.5368, 0.25], ["Se", "4c", 0, 0.9213, 0.25], ["Se", "8f", 0, 0.3615, 0.5485]], "relaxed_in": "r²SCAN+rVV10", "starting_structure": "a calculated one from the Alexandria database"}, "ground_state": {"method": "r²SCAN+rVV10", "program": "dft", "energy_above_hull_meV_per_atom": 16, "magnetic_order": "none"}, "notes_on_the_results": {"notes": ["The bands are r²SCAN's, corrected by a fit to HSE06's own levels at 36 k-points. Near the edges the fit misses a point that is left out of it by about 3 meV, on average.", "The bands have a gap of 1.87 eV, against a gap of 1.48 eV in r²SCAN with spin–orbit coupling.", "Within 0.3 eV of their bottom, the conduction bands have minima at the zone-boundary point k = (0, 1, 0) (one valley) and at Γ (one valley, 0.29 eV higher). Here k is in the reciprocal axes of the conventional cell. Valleys with a barrier of under 15 meV between them count as one. Where two bands cross, the interpolation can make the crossing look like a valley.", "The sums count the calculated bands' states within 1.2 eV of the band edges, with BoltzTraP2's limit on the Fermi function's argument (fd._FD_XMAX) set to 60. For the second set, our script finds the mean squared velocity at each energy in bins of 0.005 meV, on up to eight randomly shifted k-meshes.", "BoltzTraP2 interpolated the bands from 390 k-points that symmetry leaves distinct, and misses further points near the edges by about 1 meV. The crystal's lattice planes lie up to 10.7 Å apart, so each k-point near a band edge was put on a line of 12 across the zone, at right angles to those planes. As a check, the sums were repeated with lines of half as many, and with a Fourier series that is smoother from one line to the next, each time with other random shifts. That changes the given tables of Seebeck coefficients and conductivities by 5% or less, with a coefficient's size taken as at least 86 μV/K and at most 500.", "The undoped values hang on the gap, and the coefficient above all on the assumption that electrons and holes have the same relaxation time. At 900 K the two sets disagree even in its sign, so the bands alone don't settle it. At 900 K they hold only for a perfect crystal, since a real one's defects can outnumber so few carriers. At 300 and 600 K so few carriers cross the gap that they aren't given."]}, "run_times": {"this_property": ["r²SCAN single point, 2 runs (12 atoms): 13 s (48 k-points) and 21 s (144 k-points) on 4 vCPUs (AMD EPYC).", "r²SCAN single point with band energies, 2 runs (12 atoms, 48 k-points): 18 s (bands at 16 k-points) and 26 s (bands at 52 k-points) on 4 vCPUs (AMD EPYC).", "r²SCAN+SOC single point with band energies, 5 runs (12 atoms, 48 k-points): from 13 s (bands at 6 k-points) to 58 s (bands at 85 k-points) on 16 vCPUs, summing to 2.7 min.", "Gaussian-process model of a hybrid's correction to the bands, 3 runs: 1 s each on 4 vCPUs (Intel Xeon), summing to 3 s.", "HSE06+SOC single point with band energies, 3 runs (12 atoms, 12 k-points, light settings): from 63 s to 97 s (both of those: bands at 9 k-points) on 32 vCPUs, summing to 4.2 min.", "r²SCAN+SOC single point with band energies, 3 runs (12 atoms, 48 k-points): from 1.8 min (bands at 66 k-points) to 2.2 min (bands at 67 k-points) on 16 vCPUs (Intel Xeon), summing to 5.9 min.", "BoltzTraP2, band interpolation and Boltzmann transport, 3 runs (12 atoms, 10 bands): from 13 s (390 irreducible k-points) to 18 s (311 irreducible k-points) on 4 vCPUs (Intel Xeon), summing to 49 s.", "BoltzTraP2, band interpolation and search for valleys (12 atoms, 10 bands, 196 irreducible k-points): 4 s on 4 vCPUs (Intel Xeon).", "Together these used 4.7 vCPU-hours."]}}